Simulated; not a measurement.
{"formula": "Y2ScPtAu2In3", "space_group": "Amm2", "property": "Bader charges", "method": {"name": "r²SCAN, with Bader's analysis of the density", "program": "our DFT code", "known_error": "In our tests on over 100 crystals, our DFT code's and VASP's mean charges of an element differed by 0.01 e in the median, and by about 0.3 e at most, in perchlorates, where our DFT code's match a calculation with all the electrons."}, "notes": ["A Bader charge is not an oxidation state: in a salt it's usually smaller, and in an alloy it also counts how the atoms share the space.", "Our own script averages the atoms' charges, and gives any maximum of the density on a bond between two like atoms of a non-metal or metalloid to those atoms.", "Electrons between the atoms, as in an electride, count as an atom's unless the density has a maximum there.", "The values leave out spin–orbit coupling."], "structure": {"cell": {"a": 3.83, "b": 13.252, "c": 7.681}, "sites": [["Y", "4d", 0, 0.2004, 0], ["Sc", "2a", 0, 0, 0.4032], ["Pt", "2a", 0, 0, 0.7949], ["Au", "4e", 0.5, 0.162, 0.3017], ["In", "2b", 0.5, 0, 0.0609], ["In", "4e", 0.5, 0.1284, 0.6671]], "relaxed_in": "r²SCAN", "starting_structure": "a calculated one from the Open Quantum Materials Database"}, "values": {"mean_charges_e": {"Y": 1.73, "Sc": 1.63, "Pt": -1.66, "Au": -1.8, "In": 0.05}, "mean_basin_volumes_Å3": {"Y": 15.6, "Sc": 12.2, "Pt": 25.6, "Au": 29.9, "In": 22.0}}, "ground_state": {"method": "r²SCAN", "program": "our DFT code", "energy_above_hull_meV_per_atom": 9, "magnetic_order": "none"}, "run_times": {"this_property": ["Our DFT code, r²SCAN single point with Bader charges (9 atoms, 480 k-points): 55 s on 4 vCPUs (AMD EPYC)."]}}